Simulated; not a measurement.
{"material": "amorphous SiO₂/largely crystalline HfO₂ with an oxide layer of 75% Ta and 25% Ba", "family": "dipole layers between amorphous silica and largely crystalline hafnia", "design": {"dopant": "Ta", "codopant": "Ba", "share": 25}, "added_cations_1e14_per_cm2": {"Ba": 1.81, "Ta": 5.44}, "method": "Learned potentials made this structure. NEP89 quenched the two films, and PET-MAD relaxed them, and then, with every mass set to 25 u, melted the middle of the stack at 5000 K, held it at 3200 K for 4.5 ps, cooled it to 1400 K in 9 ps and then to 100 K, and relaxed it. r²SCAN at 500 eV (PAW, Γ point, dipole correction) then relaxed it for up to 12 steps, towards 0.12 eV/Å. Atoms tagged 0 stayed where the potentials put them, and those tagged 2 moved as one body. The undoped stacks' and crystalline oxides' values were calculated beforehand in the DFT code, with the same PAW files. A threshold shift is the vacuum step of a blank, which is the same stack with a layer of HfO₂, less this stack's.", "check_against_measurements": "This method missed its check: for six elements, differences between mean shifts were 0.32 V off, where 0.25 was allowed and predicting no change gives 0.44. That supports a large change's direction, and not its size. The other quantities are unchecked. No measured shift was compared for Ba.", "limits": "There is no silicon channel, gate metal or fixed charge, and the layer was put at the interface by hand. The potentials have no explicit long-range electrostatics. PET-MAD's energies favour large dipoles more than r²SCAN's do, so it probably exaggerates differences between layers. The slab's free faces can set its gap. The melt's height is fixed by an assumed volume for each oxide, which the added thickness mostly repeats.", "note": "This is one small glass. Its step scatters from glass to glass by 0.6 to 1.2 V, depending on the layer, so only the mean of many is a prediction. A state's shares are as the DFT code divides it among the atoms, and another division would give other shares.", "zero_of_the_shifts": "The blank only adds HfO₂ to HfO₂, which should shift nothing, yet its vacuum step lies 0.26 ± 0.05 V from that of the stack with no layer, for an unknown cause. So the zero of these shifts is unsure by about that much, and those from the blank were mostly more negative than the measured ones.", "threshold_shift_of_all_cells_V": {"mean": -0.51, "standard_error": 0.082, "cells": 127, "mean_from_the_stack_with_no_layer": -0.246}, "r2SCAN": {"vacuum_step_hafnia_less_silica_eV": -1.319, "slab_gap_eV": 4.166, "highest_filled_state_shares": {"Si": 0.0, "O": 0.96, "Hf": 0.04, "Ta": 0.0, "Ba": 0.0}, "lowest_empty_state_shares": {"Si": 0.0, "O": 0.36, "Hf": 0.08, "Ta": 0.56, "Ba": 0.0}, "threshold_shift_V": -0.077, "largest_force_left_eV_per_angstrom": 0.099, "dopants": {"Ba": {"effective_coordination_number": 5.99, "oxygen_bond_angstrom": 2.801, "share_of_its_oxygens_on_Si": 0.27, "share_of_its_oxygens_on_Hf": 0.18}, "Ta": {"effective_coordination_number": 4.61, "oxygen_bond_angstrom": 1.914, "share_of_its_oxygens_on_Si": 0.04, "share_of_its_oxygens_on_Hf": 0.57}}, "Si_O_Si_bridges": 48, "oxygens_on_one_Si": 1, "O_O_bonds": 0}, "structure_from_the_learned_potentials": {"cell_angstrom": [10.5, 10.5, 30.0], "elements": "Si O O Si O O O O O O O O O O Si O O O O Si O Si O Si O O O Si O O Si O Si Si O O O O O Si O O Si Si Si Si Si O O O O O O Si Si O O O Si Si Si Si O O O O O O Si Si O O O O Hf O O Hf Hf O O Hf O O O O O Hf Hf O O Hf Hf O O Hf O O O O O Hf O O O Hf Hf Hf O O Hf O O O Hf O O O O O O O O Hf O Hf Hf Hf Hf O O O O O O O O Hf Hf Hf Hf O O O O O O O O Ta O Ba O O Ta O O Ta O O O O O Ba Ta Ta Ta O O", "tags": "1001111100110100100000001010110110011001000101000001100100111100111110012212212222211111122211212111212122211212122211221122112121112212122211111111111111111111111111111", "positions_angstrom": [[5.346, 5.258, 10.015], [6.033, 1.217, 6.43], [3.886, 8.082, 8.746], [3.138, 4.42, 11.823], [1.247, 1.25, 12.106], [0.229, 6.728, 11.891], [10.294, 0.343, 9.97], [6.709, 4.522, 10.574], [4.447, 2.524, 8.156], [1.002, 2.716, 5.393], [3.298, 2.951, 12.548], [7.658, 2.22, 11.425], [8.086, 0.843, 8.116], [1.404, 7.878, 9.82], [3.244, 1.565, 8.686], [6.092, 9.52, 7.962], [1.523, 4.513, 11.726], [9.304, 9.105, 8.165], [6.905, 5.936, 6.158], [1.547, 9.244, 5.997], [5.449, 5.414, 8.409], [9.769, 4.477, 8.626], [0.288, 3.91, 7.525], [2.596, 6.413, 6.12], [6.484, 0.119, 12.504], [10.462, 9.365, 5.718], [7.887, 10.181, 10.363], [6.982, 0.121, 7.132], [6.22, 5.469, 15.39], [3.982, 4.428, 10.431], [2.14, 1.703, 6.008], [8.655, 5.265, 18.507], [4.491, 6.999, 12.238], [4.805, 9.402, 8.933], [7.857, 9.764, 6.064], [8.85, 3.384, 9.401], [3.871, 5.472, 12.838], [8.753, 5.523, 7.935], [1.642, 5.239, 5.522], [2.797, 1.594, 11.798], [5.622, 3.816, 6.257], [9.032, 7.354, 6.101], [8.516, 5.862, 6.371], [7.807, 0.618, 11.701], [4.952, 2.414, 6.606], [0.143, 0.171, 11.588], [9.152, 8.893, 6.529], [4.192, 6.049, 6.1], [2.104, 0.169, 5.456], [2.278, 7.878, 5.415], [9.487, 4.816, 5.51], [2.857, 1.848, 10.207], [0.81, 9.247, 11.926], [5.515, 5.344, 6.773], [2.284, 7.912, 8.497], [5.216, 9.612, 10.462], [2.138, 6.531, 7.675], [2.01, 1.713, 7.644], [8.948, 10.374, 9.137], [1.366, 7.81, 11.434], [0.113, 5.218, 11.326], [8.073, 3.664, 10.81], [3.814, 0.082, 8.524], [1.738, 9.137, 7.6], [0.136, 5.269, 9.716], [9.256, 0.396, 12.424], [5.109, 6.687, 10.737], [3.809, 0.441, 12.299], [5.075, 9.948, 12.018], [0.465, 4.179, 5.935], [3.65, 2.209, 5.658], [2.837, 7.434, 11.919], [7.28, 10.095, 24.541], [2.032, 3.084, 24.558], [10.169, 6.697, 19.209], [2.032, 10.089, 24.546], [4.476, 6.581, 24.607], [2.341, 8.334, 20.472], [5.905, 3.084, 23.066], [9.72, 3.088, 24.604], [7.28, 3.092, 24.534], [0.66, 10.09, 23.074], [9.721, 6.591, 24.598], [1.007, 8.573, 15.042], [0.745, 4.804, 18.837], [8.674, 10.061, 20.838], [6.215, 1.446, 18.813], [4.89, 3.108, 19.37], [2.188, 4.791, 20.391], [2.032, 6.591, 24.556], [4.476, 3.079, 24.602], [0.662, 3.09, 23.083], [7.524, 8.288, 20.492], [5.792, 6.502, 17.759], [10.045, 4.839, 22.789], [7.17, 9.104, 16.889], [2.068, 8.337, 22.594], [8.942, 1.146, 18.933], [6.121, 10.177, 20.921], [7.293, 0.532, 15.984], [7.316, 8.338, 22.589], [10.204, 2.772, 19.182], [10.043, 8.34, 22.783], [0.916, 6.535, 20.904], [2.071, 4.842, 22.601], [8.574, 8.339, 24.171], [3.324, 1.332, 24.179], [7.548, 1.326, 20.452], [3.302, 6.508, 20.223], [7.318, 4.847, 22.585], [4.89, 10.149, 19.238], [4.475, 10.082, 24.605], [6.128, 8.504, 15.21], [9.721, 10.089, 24.597], [8.571, 1.339, 24.168], [7.315, 1.34, 22.583], [4.505, 1.62, 15.416], [6.266, 6.622, 20.916], [10.044, 1.342, 22.784], [4.788, 1.332, 22.783], [0.969, 8.38, 19.024], [6.383, 4.47, 18.941], [4.794, 4.835, 22.792], [3.324, 8.331, 24.18], [0.968, 1.167, 19.051], [7.548, 4.962, 20.494], [8.572, 4.839, 24.171], [10.123, 10.019, 19.409], [5.906, 10.085, 23.072], [0.914, 3.062, 20.882], [6.129, 3.011, 20.976], [0.908, 10.056, 20.991], [2.068, 1.344, 22.595], [4.792, 8.333, 22.789], [3.416, 3.165, 20.764], [7.282, 6.59, 24.55], [3.415, 10.075, 20.703], [0.662, 6.59, 23.08], [5.911, 6.585, 23.077], [3.327, 4.832, 24.185], [2.348, 1.33, 20.503], [8.787, 6.574, 20.713], [6.544, 8.912, 18.807], [3.75, 1.415, 18.94], [5.168, 10.176, 17.161], [0.005, 6.673, 17.035], [1.132, 4.597, 15.327], [6.004, 6.695, 13.041], [3.623, 4.618, 18.623], [7.002, 6.98, 14.569], [3.755, 8.455, 18.798], [3.454, 9.283, 15.271], [6.176, 3.378, 16.812], [8.848, 7.407, 14.166], [9.955, 7.946, 15.668], [8.645, 3.161, 20.47], [8.677, 4.712, 15.945], [7.128, 5.133, 17.153], [7.838, 7.139, 16.528], [10.32, 2.922, 17.23], [8.972, 8.356, 18.966], [9.208, 9.398, 16.528], [4.678, 8.617, 12.822], [3.72, 4.212, 15.254], [4.032, 6.572, 18.265], [10.43, 4.678, 16.633], [5.864, 1.459, 16.614], [3.21, 6.663, 16.673], [9.204, 4.461, 11.737]]}, "structure_after_r2SCAN": {"cell_angstrom": [10.5, 10.5, 30.0], "elements": "Si O O Si O O O O O O O O O O Si O O O O Si O Si O Si O O O Si O O Si O Si Si O O O O O Si O O Si Si Si Si Si O O O O O O Si Si O O O Si Si Si Si O O O O O O Si Si O O O O Hf O O Hf Hf O O Hf O O O O O Hf Hf O O Hf Hf O O Hf O O O O O Hf O O O Hf Hf Hf O O Hf O O O Hf O O O O O O O O Hf O Hf Hf Hf Hf O O O O O O O O Hf Hf Hf Hf O O O O O O O O Ta O Ba O O Ta O O Ta O O O O O Ba Ta Ta Ta O O", "tags": "1001111100110100100000001010110110011001000101000001100100111100111110012212212222211111122211212111212122211212122211221122112121112212122211111111111111111111111111111", "positions_angstrom": [[5.372, 5.222, 10.022], [6.033, 1.217, 6.43], [3.886, 8.082, 8.746], [3.148, 4.334, 11.822], [1.251, 1.197, 12.108], [0.309, 6.653, 11.922], [10.291, 0.312, 9.983], [6.74, 4.486, 10.556], [4.447, 2.524, 8.156], [1.002, 2.716, 5.393], [3.321, 2.862, 12.554], [7.68, 2.19, 11.414], [8.086, 0.843, 8.116], [1.454, 7.855, 9.854], [3.244, 1.565, 8.686], [6.092, 9.52, 7.962], [1.538, 4.401, 11.668], [9.304, 9.105, 8.165], [6.905, 5.936, 6.158], [1.547, 9.244, 5.997], [5.449, 5.414, 8.409], [9.769, 4.477, 8.626], [0.288, 3.91, 7.525], [2.596, 6.413, 6.12], [6.478, 0.112, 12.5], [10.462, 9.365, 5.718], [7.881, 10.161, 10.355], [6.982, 0.121, 7.132], [6.248, 4.987, 15.51], [4.022, 4.373, 10.448], [2.14, 1.703, 6.008], [8.618, 4.761, 18.698], [4.511, 6.915, 12.298], [4.805, 9.402, 8.933], [7.857, 9.764, 6.064], [8.872, 3.36, 9.387], [3.805, 5.402, 12.856], [8.753, 5.523, 7.935], [1.642, 5.239, 5.522], [2.804, 1.509, 11.794], [5.622, 3.816, 6.257], [9.032, 7.354, 6.101], [8.516, 5.862, 6.371], [7.806, 0.59, 11.696], [4.952, 2.414, 6.606], [0.138, 0.122, 11.598], [9.152, 8.893, 6.529], [4.192, 6.049, 6.1], [2.104, 0.169, 5.456], [2.278, 7.878, 5.415], [9.487, 4.816, 5.51], [2.86, 1.821, 10.212], [0.793, 9.193, 11.951], [5.515, 5.344, 6.773], [2.284, 7.912, 8.497], [5.222, 9.566, 10.466], [2.138, 6.531, 7.675], [2.01, 1.713, 7.644], [8.945, 10.368, 9.138], [1.408, 7.774, 11.469], [0.144, 5.165, 11.318], [8.101, 3.628, 10.8], [3.814, 0.082, 8.524], [1.738, 9.137, 7.6], [0.13, 5.275, 9.714], [9.248, 0.347, 12.424], [5.154, 6.626, 10.804], [3.795, 0.333, 12.28], [5.096, 9.876, 12.03], [0.465, 4.179, 5.935], [3.65, 2.209, 5.658], [2.885, 7.46, 11.996], [7.265, 9.561, 24.752], [2.017, 2.55, 24.769], [10.154, 6.168, 19.414], [2.018, 9.554, 24.757], [4.461, 6.047, 24.818], [2.329, 7.806, 20.682], [5.89, 2.55, 23.278], [9.705, 2.554, 24.815], [7.265, 2.557, 24.746], [0.645, 9.555, 23.286], [9.706, 6.057, 24.809], [1.004, 8.016, 15.244], [0.718, 4.267, 19.033], [8.655, 9.522, 21.053], [6.198, 0.95, 19.003], [4.868, 2.594, 19.582], [2.173, 4.269, 20.603], [2.017, 6.057, 24.768], [4.461, 2.544, 24.813], [0.647, 2.556, 23.294], [7.51, 7.754, 20.7], [5.806, 5.987, 17.934], [10.03, 4.304, 23.0], [7.188, 8.597, 17.11], [2.053, 7.802, 22.806], [8.915, 0.608, 19.162], [6.098, 9.662, 21.125], [7.313, 0.03, 16.22], [7.302, 7.804, 22.801], [10.177, 2.226, 19.405], [10.028, 7.806, 22.994], [0.899, 5.998, 21.11], [2.056, 4.307, 22.813], [8.56, 7.805, 24.383], [3.309, 0.797, 24.391], [7.519, 0.797, 20.664], [3.286, 5.98, 20.432], [7.303, 4.312, 22.797], [4.869, 9.626, 19.441], [4.46, 9.547, 24.816], [6.11, 8.026, 15.459], [9.706, 9.555, 24.809], [8.556, 0.805, 24.38], [7.3, 0.805, 22.794], [4.534, 1.12, 15.577], [6.242, 6.095, 21.112], [10.029, 0.808, 22.996], [4.774, 0.798, 22.994], [0.961, 7.846, 19.23], [6.361, 3.949, 19.13], [4.779, 4.301, 23.003], [3.309, 7.797, 24.391], [0.95, 0.628, 19.268], [7.522, 4.434, 20.693], [8.557, 4.304, 24.383], [10.101, 9.481, 19.628], [5.891, 9.55, 23.283], [0.898, 2.533, 21.089], [6.107, 2.479, 21.179], [0.894, 9.515, 21.202], [2.053, 0.809, 22.806], [4.777, 7.798, 23.0], [3.4, 2.646, 20.978], [7.267, 6.056, 24.762], [3.398, 9.552, 20.908], [0.648, 6.055, 23.291], [5.896, 6.051, 23.288], [3.312, 4.298, 24.396], [2.334, 0.804, 20.717], [8.769, 6.035, 20.916], [6.532, 8.405, 19.014], [3.732, 0.899, 19.161], [5.149, 9.684, 17.365], [0.0, 6.133, 17.239], [1.18, 4.011, 15.585], [5.94, 6.474, 13.202], [3.602, 4.105, 18.84], [6.979, 6.535, 14.728], [3.76, 7.921, 19.022], [3.464, 8.834, 15.432], [6.195, 2.882, 16.974], [8.834, 6.935, 14.346], [9.944, 7.414, 15.874], [8.618, 2.639, 20.674], [8.695, 4.207, 16.148], [7.135, 4.622, 17.327], [7.849, 6.646, 16.702], [10.274, 2.376, 17.455], [8.95, 7.816, 19.175], [9.24, 8.874, 16.765], [4.83, 8.524, 12.858], [3.781, 3.772, 15.27], [4.047, 6.044, 18.471], [10.447, 4.128, 16.862], [5.866, 0.95, 16.812], [3.252, 6.141, 16.871], [9.234, 4.412, 11.73]]}, "run_times": ["melt and quench of 2 cells with the learned potential PET-MAD, 64 runs (169 atoms): 2,035 to 5,130 s each on 4 vCPUs (AMD EPYC, Intel Xeon).", "r²SCAN relaxation, 128 runs (169 atoms): 124 to 1,449 s each on 16 vCPUs (AMD EPYC, Intel Xeon).", "HSE06 single point, 4 runs (169 atoms): 440 to 736 s each on 16 vCPUs (AMD EPYC, Intel Xeon)."]}